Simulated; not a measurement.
{"formula": "Sr2InHfO6", "space_group": "P2_1/c", "property": "magnetic ground state among collinear orders", "method": {"name": "r²SCAN", "program": "dft", "known_error": "On oxides and halides that come out as metals without a U in our tests, it told rightly whether a magnet has a net moment or is an antiferromagnet in 25 of 44, and gave moments to 32 of 38 that have no magnetic order. Its competing phases and elements may have used any of our builds. Put on one zero, their energies agreed within 0.13 meV per atom in nine of ten, but about one magnetic run in fifty ended in another state."}, "notes": ["The moments are spins alone, and a site's is that within a sphere whose radius is about 0.4 of its atom's shortest bond.", "A label such as O1 counts that element's sites, in the structure's order.", "The values with spin–orbit coupling rest on a further run, with no atom moved and the spins started along c. All the others leave it out.", "r²SCAN can give a metal moments that are too large, or that the real one lacks, and can choose the wrong order."], "caution": "Some of these results are doubtful; see the notes after them.", "structure": {"cell": {"a": 5.795, "b": 5.851, "c": 10.043, "beta": 125.16}, "sites": [["Sr", "4e", 0.2408, 0.0356, 0.749], ["In", "2a", 0, 0, 0], ["Hf", "2d", 0.5, 0, 0.5], ["O", "4e", 0.178, 0.2085, 0.4609], ["O", "4e", 0.2512, 0.7184, 0.4585], ["O", "4e", 0.3312, 0.0215, 0.2547]], "relaxed_in": "r²SCAN", "starting_structure": "a calculated one from the Alexandria database"}, "values": {"magnetic_order": "ferromagnetic", "kind_of_order_is_decided_in_this_method": true, "net_moment_μB_per_formula_unit": 1.0, "magnetisation_T": 0.084, "site_moments_μB": {"O1": 0.15, "O2": 0.17, "O3": 0.17}, "spin_polarisation_at_fermi_level_percent": -100, "whole_band_gap_of_the_insulating_spin_eV": 5.29, "with_spin_orbit": {"sizes_of_spin_moments_μB": {"O": 0.16}, "net_spin_moment_μB_per_formula_unit": 0.99}, "without_it_on_the_same_k_points": {"sizes_of_spin_moments_μB": {"O": 0.16}, "net_spin_moment_μB_per_formula_unit": 1.0}, "list_of_orders": [{"order": "parallel spins", "energy_meV_per_magnetic_atom": 0}, {"order": "no moments", "energy_meV_per_magnetic_atom": 8.5}]}, "ground_state": {"method": "r²SCAN", "program": "dft", "energy_above_hull_meV_per_atom": 106}, "notes_on_the_results": {"notes": ["By their coarse meshes of k-points, the list's energies can be several meV off.", "The polarisation is averaged over about 0.1 eV, and is negative since it favours the minority spin.", "This is the lowest state found from 33 collinear starts. The list's distances and energies, per O, are from rougher runs with fewer k-points, on the structure relaxed from parallel spins. With the full k-points, and relaxed only where that promised a gain, the best other state lies 9.1 meV per O higher.", "It is a half-metal, with its gap in the majority spin. The crystal's carriers and moments are those of holes in its anions' p bands. A functional without exact exchange spreads such holes too far, and so can a hybrid on the same symmetric structure. A real crystal would probably trap them, on single anions or in bonds between two, and not be a magnetic metal."]}}